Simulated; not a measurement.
{"formula": "BaAgZnSn2", "space_group": "I-4m2", "property": "electric field gradients and quadrupole couplings", "method": {"name": "r²SCAN", "program": "dft", "known_error": "In our tests on 74 crystals, 83 quadrupole couplings of various elements lay typically 10% from the measured ones, and within 25% four times in five, though small ones can be far off."}, "notes": ["The gradients are for atoms at rest. Vzz is the tensor's principal value of largest size. A coupling is the size of eQVzz/h, for the isotope's tabulated quadrupole moment Q (Stone, IAEA, INDC(NDS)-0833, 2021).", "Spin–orbit coupling is left out, which can move the gradients at and beside Sn. In our tests it moved some heavy elements' by next to nothing, and Bi's in Bi₂Se₃ by over half."], "caution": "Some of these results are doubtful; see the notes after them.", "values": {"sites": {"Ba": {"Vzz_1e21_V_per_m2": 2.48, "asymmetry": 0.0, "isotope": "137Ba", "quadrupole_coupling_size_MHz": 14.2, "highest_NQR_line_MHz": 7.09}, "Ag": {"Vzz_1e21_V_per_m2": -3.99, "asymmetry": 0.0}, "Zn": {"Vzz_1e21_V_per_m2": -2.23, "asymmetry": 0.0, "Vzz_axis": "along c", "isotope": "67Zn", "quadrupole_coupling_size_MHz": 6.58, "highest_NQR_line_MHz": 1.97}, "Sn": {"Vzz_1e21_V_per_m2": 8.76, "asymmetry": 0.47}}}, "structure": {"cell": {"a": 4.783, "c": 11.577}, "sites": [["Ba", "2a", 0, 0, 0], ["Ag", "2c", 0, 0.5, 0.25], ["Zn", "2d", 0, 0.5, 0.75], ["Sn", "4e", 0, 0, 0.3745]], "relaxed_in": "r²SCAN", "starting_structure": "a calculated one from the Open Quantum Materials Database"}, "ground_state": {"method": "r²SCAN", "program": "dft", "energy_above_hull_meV_per_atom": 9, "magnetic_order": "none"}, "notes_on_the_results": {"notes": ["At Ba, Ag and Sn, a coarser mesh of k-points may change the gradient by up to a quarter, or by 0.04 × 10²¹ V/m² where it is small."]}, "run_times": {"this_property": ["r²SCAN single point with electric field gradients, 2 runs (5 atoms): 34 s (1,600 k-points) and 55 s (3,087 k-points) on 4 vCPUs (AMD EPYC)."]}}